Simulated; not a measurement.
{"material": "amorphous SiO₂/largely crystalline HfO₂ with an oxide layer of 50% In and 50% Th", "family": "dipole layers between amorphous silica and largely crystalline hafnia", "design": {"dopant": "Th", "codopant": "In", "share": 50}, "added_cations_1e14_per_cm2": {"In": 3.63, "Th": 3.63}, "method": "Learned potentials made this structure. NEP89 quenched the two films, and PET-MAD relaxed them, and then, with every mass set to 25 u, melted the middle of the stack at 5000 K, held it at 3200 K for 4.5 ps, cooled it to 1400 K in 9 ps and then to 100 K, and relaxed it. r²SCAN at 500 eV (PAW, Γ point, dipole correction) then relaxed it for up to 12 steps, towards 0.12 eV/Å. Atoms tagged 0 stayed where the potentials put them, and those tagged 2 moved as one body. The undoped stacks' and crystalline oxides' values were calculated beforehand in the DFT code, with the same PAW files. A threshold shift is the vacuum step of a blank, which is the same stack with a layer of HfO₂, less this stack's.", "check_against_measurements": "This method missed its check: for six elements, differences between mean shifts were 0.32 V off, where 0.25 was allowed and predicting no change gives 0.44. That supports a large change's direction, and not its size. The other quantities are unchecked. No measured shift was compared for In. No measured shift was compared for Th.", "limits": "There is no silicon channel, gate metal or fixed charge, and the layer was put at the interface by hand. The potentials have no explicit long-range electrostatics. PET-MAD's energies favour large dipoles more than r²SCAN's do, so it probably exaggerates differences between layers. The slab's free faces can set its gap. The melt's height is fixed by an assumed volume for each oxide, which the added thickness mostly repeats.", "note": "This is one small glass. Its step scatters from glass to glass by 0.6 to 1.2 V, depending on the layer, so only the mean of many is a prediction. A state's shares are as the DFT code divides it among the atoms, and another division would give other shares.", "zero_of_the_shifts": "The blank only adds HfO₂ to HfO₂, which should shift nothing, yet its vacuum step lies 0.26 ± 0.05 V from that of the stack with no layer, for an unknown cause. So the zero of these shifts is unsure by about that much, and those from the blank were mostly more negative than the measured ones. This layer's mean shift is negative from the blank and positive from the stack with no layer, so the calculation doesn't show which way it moves a threshold.", "threshold_shift_of_all_cells_V": {"mean": -0.2, "standard_error": 0.065, "cells": 126, "mean_from_the_stack_with_no_layer": 0.063}, "r2SCAN": {"vacuum_step_hafnia_less_silica_eV": -0.31, "slab_gap_eV": 2.589, "highest_filled_state_shares": {"O": 0.96, "Si": 0.0, "Hf": 0.04, "Th": 0.0, "In": 0.0}, "lowest_empty_state_shares": {"O": 0.54, "Si": 0.03, "Hf": 0.04, "Th": 0.02, "In": 0.37}, "threshold_shift_V": -0.574, "largest_force_left_eV_per_angstrom": 0.115, "dopants": {"In": {"effective_coordination_number": 4.16, "oxygen_bond_angstrom": 2.086, "share_of_its_oxygens_on_Si": 0.47, "share_of_its_oxygens_on_Hf": 0.47}, "Th": {"effective_coordination_number": 6.13, "oxygen_bond_angstrom": 2.356, "share_of_its_oxygens_on_Si": 0.35, "share_of_its_oxygens_on_Hf": 0.57}}, "Si_O_Si_bridges": 41, "oxygens_on_one_Si": 14, "O_O_bonds": 0}, "structure_from_the_learned_potentials": {"cell_angstrom": [10.5, 10.5, 29.0], "elements": "O Si O O O O Si O O O Si O O Si O O Si Si Si O O Si O O O Si Si O Si O O O Si O O Si Si O O Si O Si O Si O O O O Si Si O O Si O O Si O O Si O O O O O O O Si O O O Si O O O Hf O O O O O Hf O O Hf O O Hf O O O Hf O O O Hf O O O Hf O Hf O O O O O O O O O O O Hf O O Hf Hf Hf O O Hf O O Hf Hf Hf Hf Hf Hf Hf O O O Hf Hf Hf O O O O O O Hf O Th Th O O In Th O O O In In O O O O O Th O O O O In", "tags": "0100100010110011011101001011001101001001100010000001001000010111011011111122122211121122122121122121112221121222221121222221212221111111211112121111111111111111111111", "positions_angstrom": [[7.891, 5.193, 6.33], [9.205, 2.276, 10.679], [6.822, 0.282, 8.06], [1.609, 0.13, 8.01], [2.267, 0.853, 10.035], [0.536, 1.276, 5.889], [8.693, 3.921, 6.994], [8.406, 7.182, 8.031], [5.483, 1.42, 11.84], [0.491, 7.145, 7.924], [8.608, 5.016, 9.945], [7.958, 1.767, 9.805], [2.058, 3.404, 5.38], [9.74, 7.282, 8.97], [1.217, 7.621, 11.831], [4.801, 10.308, 9.73], [4.563, 2.6, 8.269], [3.242, 10.0, 10.176], [1.994, 6.162, 11.64], [7.272, 5.86, 10.099], [5.439, 8.671, 7.763], [10.257, 8.292, 11.608], [3.94, 5.146, 5.242], [1.858, 6.798, 5.651], [2.425, 6.082, 10.065], [4.308, 0.776, 5.94], [6.284, 7.106, 10.527], [10.345, 9.744, 12.294], [6.03, 9.64, 8.914], [7.02, 7.79, 5.857], [8.092, 10.281, 13.613], [5.66, 0.85, 15.515], [7.302, 1.797, 8.326], [9.877, 8.522, 10.018], [4.41, 7.724, 5.496], [0.564, 7.515, 6.327], [9.545, 0.359, 13.141], [9.622, 7.086, 5.7], [4.414, 2.258, 5.191], [4.687, 2.737, 11.352], [9.284, 1.62, 12.139], [1.221, 1.483, 8.813], [6.127, 2.892, 8.366], [3.434, 6.524, 5.977], [5.261, 6.777, 14.773], [3.928, 3.719, 7.314], [5.436, 10.142, 5.583], [4.317, 1.161, 7.532], [8.194, 6.815, 6.451], [3.628, 3.622, 5.725], [8.135, 2.38, 7.042], [0.992, 5.019, 12.193], [0.884, 2.815, 6.309], [3.536, 6.479, 7.587], [10.453, 1.936, 9.708], [1.424, 10.497, 6.389], [8.848, 4.271, 8.555], [2.868, 0.084, 5.652], [5.616, 8.594, 6.146], [8.944, 3.877, 11.081], [0.703, 9.109, 6.07], [6.786, 8.604, 9.975], [3.524, 3.099, 12.487], [3.229, 9.638, 11.755], [10.112, 3.799, 6.221], [4.095, 2.706, 9.825], [3.414, 7.03, 9.145], [1.507, 2.741, 7.826], [4.87, 6.828, 9.826], [9.169, 7.39, 12.437], [5.989, 2.149, 16.452], [2.912, 8.589, 9.333], [1.679, 5.674, 17.532], [7.76, 5.411, 14.008], [10.056, 0.789, 22.279], [8.309, 10.173, 21.992], [10.109, 0.555, 20.03], [6.557, 9.851, 23.804], [8.308, 7.449, 21.8], [8.304, 2.2, 21.793], [0.12, 1.374, 16.257], [9.297, 2.678, 16.275], [10.374, 7.613, 17.901], [4.806, 8.704, 23.381], [5.665, 4.011, 11.565], [1.733, 7.59, 14.913], [1.305, 8.705, 23.385], [1.305, 4.927, 21.995], [6.506, 0.841, 20.178], [4.806, 10.174, 21.99], [8.305, 3.451, 23.379], [9.369, 0.1, 17.382], [8.307, 4.924, 21.993], [1.824, 8.634, 19.424], [8.212, 4.832, 19.52], [3.057, 2.158, 23.748], [3.061, 7.41, 23.757], [10.492, 0.811, 14.368], [6.556, 6.038, 22.284], [1.804, 0.429, 17.535], [8.746, 8.665, 17.376], [9.329, 7.942, 15.513], [4.804, 4.926, 21.993], [6.553, 7.41, 23.752], [6.555, 2.159, 23.747], [7.738, 9.282, 19.01], [10.22, 5.206, 15.102], [4.802, 7.451, 21.797], [3.135, 0.924, 20.16], [4.804, 2.2, 21.793], [10.052, 2.157, 23.752], [1.305, 10.175, 21.992], [3.056, 0.789, 22.278], [1.303, 7.453, 21.802], [2.987, 6.023, 20.141], [2.998, 4.098, 17.066], [8.307, 8.703, 23.383], [4.79, 5.326, 19.425], [3.055, 9.851, 23.805], [1.302, 2.202, 21.795], [4.804, 3.451, 23.379], [10.058, 9.85, 23.808], [10.053, 7.408, 23.761], [1.219, 6.752, 19.418], [10.055, 6.041, 22.287], [1.48, 0.012, 19.515], [1.304, 3.453, 23.381], [6.558, 0.788, 22.277], [3.055, 6.041, 22.285], [5.099, 7.314, 16.71], [6.06, 3.693, 19.534], [8.836, 2.998, 19.2], [3.514, 3.621, 19.005], [3.68, 0.2, 16.676], [0.467, 6.758, 16.075], [8.313, 1.132, 19.116], [6.555, 4.599, 23.806], [3.037, 0.45, 14.708], [6.824, 1.729, 17.759], [6.594, 6.094, 20.157], [4.85, 7.436, 18.715], [10.055, 4.598, 23.809], [4.887, 2.03, 19.378], [3.054, 4.599, 23.808], [5.75, 8.981, 19.881], [3.299, 8.597, 13.668], [6.216, 7.0, 12.14], [1.698, 2.71, 16.109], [9.7, 5.393, 13.074], [7.366, 7.857, 14.04], [10.001, 5.857, 20.081], [3.618, 4.16, 15.078], [3.322, 6.344, 12.598], [2.736, 2.437, 14.249], [6.118, 0.579, 13.507], [8.149, 5.471, 17.678], [4.744, 10.422, 18.402], [6.9, 8.128, 16.526], [5.521, 9.157, 13.716], [4.428, 2.272, 17.123], [5.113, 4.987, 13.434], [4.608, 5.372, 17.346], [9.848, 6.046, 10.016], [3.87, 8.784, 16.21], [6.445, 3.402, 15.549], [8.298, 4.418, 15.912]]}, "structure_after_r2SCAN": {"cell_angstrom": [10.5, 10.5, 29.0], "elements": "O Si O O O O Si O O O Si O O Si O O Si Si Si O O Si O O O Si Si O Si O O O Si O O Si Si O O Si O Si O Si O O O O Si Si O O Si O O Si O O Si O O O O O O O Si O O O Si O O O Hf O O O O O Hf O O Hf O O Hf O O O Hf O O O Hf O O O Hf O Hf O O O O O O O O O O O Hf O O Hf Hf Hf O O Hf O O Hf Hf Hf Hf Hf Hf Hf O O O Hf Hf Hf O O O O O O Hf O Th Th O O In Th O O O In In O O O O O Th O O O O In", "tags": "0100100010110011011101001011001101001001100010000001001000010111011011111122122211121122122121122121112221121222221121222221212221111111211112121111111111111111111111", "positions_angstrom": [[7.891, 5.193, 6.33], [9.208, 2.338, 10.644], [6.822, 0.282, 8.06], [1.609, 0.13, 8.01], [2.28, 0.904, 9.996], [0.536, 1.276, 5.889], [8.693, 3.921, 6.994], [8.406, 7.182, 8.031], [5.567, 1.574, 11.678], [0.491, 7.145, 7.924], [8.568, 5.048, 9.917], [7.972, 1.776, 9.792], [2.058, 3.404, 5.38], [9.74, 7.282, 8.97], [1.195, 7.684, 11.757], [4.798, 10.316, 9.706], [4.563, 2.6, 8.269], [3.229, 10.032, 10.109], [1.972, 6.225, 11.606], [7.244, 5.903, 10.041], [5.439, 8.671, 7.763], [10.257, 8.385, 11.538], [3.94, 5.146, 5.242], [1.858, 6.798, 5.651], [2.392, 6.114, 10.027], [4.308, 0.776, 5.94], [6.259, 7.14, 10.48], [10.338, 9.855, 12.173], [6.03, 9.64, 8.914], [7.02, 7.79, 5.857], [8.084, 10.419, 13.5], [5.572, 1.106, 15.347], [7.302, 1.797, 8.326], [9.88, 8.568, 9.945], [4.41, 7.724, 5.496], [0.564, 7.515, 6.327], [9.558, 0.448, 13.061], [9.622, 7.086, 5.7], [4.414, 2.258, 5.191], [4.708, 2.878, 11.276], [9.336, 1.747, 12.118], [1.221, 1.483, 8.813], [6.127, 2.892, 8.366], [3.434, 6.524, 5.977], [5.148, 7.019, 14.616], [3.928, 3.719, 7.314], [5.436, 10.142, 5.583], [4.317, 1.161, 7.532], [8.194, 6.815, 6.451], [3.628, 3.622, 5.725], [8.135, 2.38, 7.042], [0.98, 5.078, 12.18], [0.884, 2.815, 6.309], [3.536, 6.479, 7.587], [10.452, 1.966, 9.684], [1.424, 10.497, 6.389], [8.848, 4.271, 8.555], [2.868, 0.084, 5.652], [5.616, 8.594, 6.146], [8.897, 3.925, 11.057], [0.703, 9.109, 6.07], [6.808, 8.624, 9.95], [3.567, 3.208, 12.416], [3.178, 9.7, 11.671], [10.112, 3.799, 6.221], [4.05, 2.77, 9.785], [3.385, 7.059, 9.122], [1.507, 2.741, 7.826], [4.846, 6.879, 9.785], [9.146, 7.51, 12.345], [5.824, 2.454, 16.225], [2.892, 8.623, 9.262], [1.56, 6.02, 17.359], [7.68, 5.607, 13.87], [9.942, 1.222, 22.008], [8.194, 10.606, 21.721], [10.004, 0.966, 19.782], [6.442, 10.284, 23.532], [8.193, 7.883, 21.529], [8.19, 2.633, 21.521], [0.007, 1.665, 16.066], [9.088, 2.864, 15.82], [10.261, 7.976, 17.717], [4.691, 9.137, 23.11], [5.649, 4.178, 11.459], [1.629, 7.817, 14.754], [1.191, 9.139, 23.113], [1.19, 5.36, 21.723], [6.409, 1.218, 19.925], [4.691, 10.607, 21.718], [8.191, 3.884, 23.107], [9.234, 0.448, 17.181], [8.192, 5.358, 21.721], [1.726, 9.018, 19.166], [8.094, 5.161, 19.302], [2.942, 2.592, 23.477], [2.946, 7.843, 23.486], [10.522, 0.875, 14.274], [6.441, 6.472, 22.012], [1.675, 0.754, 17.317], [8.645, 9.004, 17.178], [9.237, 8.256, 15.331], [4.689, 5.359, 21.722], [6.438, 7.844, 23.48], [6.44, 2.592, 23.475], [7.651, 9.647, 18.797], [10.123, 5.462, 15.008], [4.688, 7.884, 21.526], [3.034, 1.308, 19.894], [4.689, 2.633, 21.521], [9.938, 2.59, 23.48], [1.191, 10.608, 21.72], [2.941, 1.222, 22.006], [1.188, 7.886, 21.531], [2.877, 6.406, 19.895], [2.852, 4.436, 16.879], [8.193, 9.136, 23.112], [4.678, 5.686, 19.214], [2.94, 10.285, 23.533], [1.188, 2.635, 21.523], [4.69, 3.884, 23.107], [9.943, 10.283, 23.536], [9.939, 7.841, 23.489], [1.104, 7.131, 19.197], [9.941, 6.474, 22.015], [1.374, 0.387, 19.3], [1.19, 3.886, 23.109], [6.443, 1.221, 22.005], [2.94, 6.474, 22.014], [5.017, 7.612, 16.536], [5.98, 4.069, 19.297], [8.76, 3.355, 18.856], [3.424, 3.971, 18.792], [3.547, 0.473, 16.472], [0.343, 7.053, 15.915], [8.209, 1.483, 18.864], [6.44, 5.032, 23.535], [2.955, 0.722, 14.544], [6.663, 2.121, 17.55], [6.499, 6.48, 19.904], [4.75, 7.77, 18.512], [9.94, 5.031, 23.537], [4.798, 2.395, 19.116], [2.939, 5.032, 23.537], [5.662, 9.346, 19.656], [3.305, 8.695, 13.571], [6.17, 7.086, 12.078], [1.506, 3.069, 15.951], [9.648, 5.512, 12.979], [7.322, 8.049, 13.911], [9.873, 6.227, 19.831], [3.47, 4.425, 14.909], [3.3, 6.448, 12.525], [2.565, 2.701, 14.11], [6.118, 0.778, 13.39], [8.017, 5.817, 17.457], [4.652, 10.76, 18.18], [6.813, 8.42, 16.333], [5.513, 9.369, 13.539], [4.265, 2.574, 16.878], [5.119, 5.114, 13.389], [4.478, 5.697, 17.131], [9.821, 6.061, 10.021], [3.773, 9.051, 16.021], [6.264, 3.698, 15.299], [8.183, 4.665, 15.768]]}, "run_times": ["melt and quench of 2 cells with the learned potential PET-MAD, 64 runs (166 atoms): 2,127 to 7,478 s each on 4 vCPUs (AMD EPYC, Intel Xeon).", "r²SCAN relaxation, 128 runs (166 atoms): 109 to 1,569 s each on 16 vCPUs (AMD EPYC, Intel Xeon).", "HSE06 single point, 4 runs (166 atoms): 486 to 1,029 s each on 16 vCPUs (AMD EPYC, Intel Xeon)."]}